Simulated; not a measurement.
{"formula": "HfZn2", "space_group": "P-62m", "property": "optical response and colour of a metal", "method": {"name": "r²SCAN", "program": "dft", "known_error": "In our tests on 21 metals, its reflectance near 633 nm missed the measured one by 4 percentage points in the median, but by 19 to 28 in copper, TiN and AuAl₂, and in an earlier test by 38 in VN."}, "notes": ["The spectrum is that of independent particles, without local fields or spin–orbit coupling. The free electrons' damping isn't calculated, but taken as 0.1 eV. The transitions between bands are smeared by 0.1 eV, and their lifetimes, which would smooth peaks and dips, are left out.", "A reflectance is a flat surface's at normal incidence, and the colour is that of its mirror reflection in daylight. They and ε are means over polarisations. The film is free-standing and has that mean ε, and the sunlight is AM1.5G. The sphere is far smaller than the wavelength, and a value for a range is a mean over photon energy.", "The lowest plasmon is taken as the first energy at which ε₁ rises through zero with an ε₂ under 2, or under 5 if that zero is sharp. The strongest peak of energy loss can lie far higher. Over 8 eV ε₁ often grazes zero, so the plasmon can be many eV wide, and another zero could have counted. Its energy hasn't been tested against measurement."], "values": {"unscreened_plasma_energy_of_free_electrons_eV": 1.84, "least_unscreened_plasma_energy_over_polarisations_eV": 1.43, "polarisation_of_plasmon_and_onset": "along c", "lowest_plasmon_eV": 14.84, "interband_onset_eV": null, "reflectance_percent": {"450 nm": 51, "550 nm": 56, "633 nm": 56, "650 nm": 55}, "permittivity_at_633_nm": {"ε1": 4.0, "ε2": 26}, "interband_ε2": {"0.5 eV": 36, "0.75 eV": 46, "1 eV": 46, "1.25 eV": 38, "1.5 eV": 31, "2 eV": 26, "3 eV": 17, "5 eV": 9.5}, "colour_CIELAB": {"L*": 80, "a*": -1, "b*": 4, "C*": 4}, "sunlight_absorbed_by_an_opaque_piece_percent": 42, "daylight_through_a_10_nm_film_percent": 19, "width_of_hyperbolic_range_eV": 0.0, "absorption_of_a_small_sphere_in_water_um2_per_um3": {"400 to 700 nm": 13, "700 to 1350 nm": 3.9}, "mean_interband_ε2_from_800_to_2500_nm": 42}, "structure": {"cell": {"a": 6.482, "c": 4.038}, "sites": [["Hf", "3f", 0.4366, 0, 0], ["Zn", "1a", 0, 0, 0], ["Zn", "2d", "1/3", "2/3", 0.5], ["Zn", "3g", 0.7592, 0, 0.5]], "relaxed_in": "r²SCAN", "starting_structure": "a calculated one from the Alexandria database"}, "ground_state": {"method": "r²SCAN", "program": "dft", "energy_above_hull_meV_per_atom": 0, "magnetic_order": "none"}, "notes_on_the_results": {"notes": ["The free electrons' plasma energy is 1.84 eV (1.4 across c and 2.5 along c). The plasmon is given for light polarised along c, where the crystal conducts best. That polarisation's ε₁ first rises through zero at 0.29 eV, but with an ε₂ of 30 that is too damped to count as a plasmon. The lowest zero that is sharp, or has little loss, is the plasmon at 14.84 eV.", "Up to 8 eV, the mean ε₂ of the transitions between bands has a local peak of 52 at 0.7 eV. For light polarised along c, the ε₂ of the transitions between bands is already over 1 at 0.3 eV, the lowest energy that is looked at, so no onset is given. A clear window, in which it stays under 1 just above the plasmon, is looked for only where the plasmon lies under 5 eV.", "At 633 nm, depending on the polarisation, it reflects 57% across c and 52% along c, a contrast of 5 points.", "The absorption of a small sphere of it in water has no strong, clear peak between 0.5 and 5 eV, but rises to 48 μm² per μm³ by 5 eV. The sphere's plasmon needs ε₁ near −3.5 and a small ε₂.", "From 3.64 eV to 4.63 eV, ε₁ is negative for one polarisation and positive for another, and that is the widest of several such stretches. But to count as hyperbolic it has to be larger in size than ε₂ in both, and no such range is 0.05 eV wide. Within that stretch it comes nearest at 3.87 eV, where ε is −2.1 + 9.4i across c and 2.0 + 8.6i along c."]}, "run_times": {"this_property": ["r²SCAN single point with independent-particle optics (9 atoms, 539 k-points, 136 bands, k·p interpolation between the k-points): 93 s on 4 vCPUs (AMD EPYC)."]}}